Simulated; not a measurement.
{"formula": "K2FeCr2O8·2H2O", "space_group": "P-1", "property": "band gap", "method": {"name": "HSE06, without phonons or spin–orbit coupling", "program": "dft", "known_error": "In our tests on 44 magnetic insulators of 3d metals, HSE06 missed the measured gap, mostly an edge of absorption, by 0.7 eV on average, and was usually too wide."}, "notes": ["The least direct gap is taken within one spin.", "HSE06's band edges were sought on its k-mesh, at points where the ground state's bands lie at or near their edges, and where its own levels pointed to a narrower gap. So a place that symmetry doesn't fix is usually taken from those bands, and is only rough.", "Coordinates of k are in the reciprocal axes of the conventional cell.", "The remaining notes are on the crystal's structure and ground state.", "r²SCAN+U can choose the wrong magnetic order, or give one to a crystal that really has none."], "caution": "The crystal's structure or ground state is in some doubt; see the notes after the results.", "structure": {"cell": {"a": 5.649, "b": 6.38, "c": 7.371, "alpha": 109.72, "beta": 96.99, "gamma": 105.29}, "sites": [["K", "2i", 0.2763, 0.6695, 0.2657], ["Fe", "1a", 0, 0, 0], ["Cr", "2i", 0.3637, 0.6992, 0.7743], ["O", "2i", 0.041, 0.0054, 0.2983], ["O", "2i", 0.1494, 0.7303, 0.9109], ["O", "2i", 0.2714, 0.4316, 0.6085], ["O", "2i", 0.3618, 0.2508, 0.0834], ["O", "2i", 0.393, 0.8865, 0.6665], ["H", "2i", 0.127, 0.9996, 0.6791], ["H", "2i", 0.1492, 0.1578, 0.3997]], "relaxed_in": "r²SCAN+U (U = 2.5 eV on Fe and 1 eV on Cr)", "starting_structure": "a calculated one from the Open Quantum Materials Database"}, "values": {"band_gap_eV": 1.82, "gap_type": "between opposite spins", "valence_top_at": "near k = (0.21, 0.29, −0.5)", "conduction_bottom_at": "zone-boundary point k = (0.5, −0.5, 0)", "least_direct_gap_eV": 1.87, "least_direct_gap_at": "Γ", "sizes_of_the_largest_moments_within_atomic_spheres_μB": {"Fe": 3.45}}, "ground_state": {"method": "r²SCAN+U", "program": "dft", "energy_above_hull_meV_per_atom": 22, "band_gap_eV": 1.25, "magnetic_order": "ferromagnetic", "kind_of_order_is_decided_in_this_method": false}, "notes_on_the_results": {"notes": ["The valence top is in the minority spin, and the conduction bottom in the other.", "The remaining notes are on the crystal's structure and ground state.", "The magnetic order is undecided, since the lowest states are too close to rank with confidence."]}, "run_times": {"this_property": ["HSE06 single point with band energies (19 atoms, 36 k-points, bands at 7 k-points, spin-polarised): 53 s on 16 vCPUs (Intel Xeon)."]}}